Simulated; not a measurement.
{"film": "amorphous InGaZnO₄ (cooled at 270 K/ps)", "defect": "one H in an oxygen vacancy", "method": "Plane-wave PAW DFT in VASP 6.6.1, with the potentials In_d, Ga_d_GW, Zn, O and H, at 450 eV, in a periodic amorphous cell of about 72 metal atoms, made self-consistent at the one k-point (¼, ¼, ¼). Each run begins with a rough one in PBEsol, which in a charged cell gives a BRMIX warning, as it starts from neutral atoms. Every run is a single point at a structure that r²SCAN relaxed in our DFT code, in a cell that a learned potential had quenched. A defect's structure is a minimum from a search about one site. It needn't be the lowest there, nor its charge the stable one. The cell has one defect for about 100 O, and a uniform background cancels any charge. Its O are matched to the perfect film's by the least movement, which also names any vacant site, and a distance from the defect is from the nearest of that site and its H. r²SCAN and LAK are meta-GGAs, and HSE06 is a screened hybrid. A hyperfine coupling, as ESR or ENDOR sees it, is between the cell's one unpaired electron and a nucleus, with the atoms at rest, scalar relativity and no spin–orbit coupling. It has an isotropic (Fermi contact) part and a dipolar one, and its principal values include both. The core's polarisation is included for O, and left out for the metals. The nuclear g-factors are 5.586 for ¹H, −0.758 for ¹⁷O, 1.231 for ¹¹⁵In, 1.344 for ⁶⁹Ga and 0.350 for ⁶⁷Zn, from PySCF's table. An atom's spin is that within its own sphere, so the atoms' spins add up to less than one, and H's small sphere holds only about 37% of a neutral H atom's. The spread is the share of the atoms over which the spin lies, by the participation ratio of their spins' sizes. The pattern's standard deviation is that in field of all the ESR lines together, resolved splittings included, from the couplings of all the cell's In, Ga and H, taken as those isotopes, over all directions, at a g of 2 and in a much greater field. It isn't one line's width, and where one nucleus gives most of it, ESR may see separate lines. In, Ga and Zn count as bonded to O within 2.65, 2.35 and 2.5 Å, and to H within 2.45, 2.2 and 2.25, and H to O within 1.3.", "film's_making": "The film is modelled by 8 cubic, periodic and stoichiometric cells of 168 atoms, with no surface and no hydrogen of their own. A learned potential cooled each from a melt, at 270 K/ps from 1,900 to 700 K, at no pressure. r²SCAN relaxed the cells to zero pressure, though a cube keeps a shear stress of about 1 GPa, and aged them: it put a vacancy (neutral, and +2) or a proton at each O, or a hydride beside each metal atom, relaxed, undid that and relaxed again, and kept any form that was over 0.04 eV lower with no O–O or metal–metal bond. A wider search can still find lower ones. A sputtered or ALD film isn't made so, and its structure may differ.", "known_errors": "Such a form is almost never the stable one, and many sites have none. Of about 2,100, 99% lay over the mean of the two neighbouring charges in HSE06, and a neutral H atom by 1.7 to 3.2 eV. In eight small radicals in r²SCAN, each element's largest principal values were on average within 3% of those of PySCF with all electrons. In another, whose spin lies in a p orbital of O, r²SCAN's isotropic part there was 50% too large, and HSE06's 4%. At a Zn with spin in its d shell, the core's term that is left out can exceed the isotropic coupling. In six defects' cells in r²SCAN, four k-points moved the largest isotropic coupling by at most 3%, though in three the gap closed, so a larger cell, which wasn't tried, might not hold the electron so. LAK's and HSE06's values are at r²SCAN's structure, and would differ at their own. No second code has repeated a film.", "lab_check": "Against the largest principal values at ten nuclei, of interstitial Zn in ZnSe, H in CaF₂, muonium in MgO and the radicals ZnH, GaO and InO, HSE06's median miss was 5%, with eight within 30%, which passes our bars of 15% and three quarters. r²SCAN's was 5%, and LAK's 6%. But the only Ga and In among them, in GaO and InO, were 46 and 68% too small in HSE06, 30 and 44% in r²SCAN, and 10 and 12% in LAK. We found no measured coupling of a vacancy, or in a film.", "series": "Hyperfine couplings: single H atoms in oxygen vacancies in amorphous InGaZnO₄ (cooled at 270 K/ps)", "cell": {"name": "cell 2, site 153", "atoms_with_no_defect": "In24 Ga24 Zn24 O96", "side_Å": 13.05, "film's_density_g/cm³": 5.75}, "charge": "0", "hydrogen_is": "H on metal", "metals_about_the_vacant_site_in_the_perfect_film": "InGaZn2", "atoms_within_4_Å_of_the_defect_or_described_below,_by_their_numbers_in_this_cell,_xyz_in_Å": "the vacant site: -0.72 0.63 0.06; H 167: 0.00 0.00 0.00; Ga 37: 0.80 1.34 -0.70; Zn 65: -0.95 -1.36 -0.59; In 5: -1.58 2.70 0.99; O 123: 0.36 2.87 0.17; Zn 54: -0.97 -0.26 2.46; O 103: 0.88 -0.36 2.42; Ga 27: -3.19 0.96 -0.74; O 116: 0.17 1.32 -2.38; O 139: -2.73 -0.71 -1.31; O 129: -2.74 0.08 1.91; O 161: -0.17 -1.71 -2.31; O 72: 2.62 1.17 -0.54; O 162: -0.73 1.86 2.91; Ga 24: 1.94 -1.74 1.89; Zn 55: 0.79 -0.28 -3.26; O 73: -1.83 -2.80 0.42; O 153: 0.97 -3.11 1.10; Zn 48: 3.24 -0.72 -1.18; O 78: 3.13 -1.58 0.52; O 140: -3.10 2.09 -2.27; In 11: 6.52 -0.03 -0.53; In 1: -4.53 -2.19 -1.70; O 152: -2.56 4.19 -0.30", "electrons": "one more than O²⁻, OH⁻, H⁻ and H₂ need", "spin's_spread": {"r²SCAN": 0.051, "LAK": 0.05, "HSE06": 0.046}, "atom_with_the_most_spin_in_its_sphere": {"r²SCAN": "Ga 27", "LAK": "Ga 27", "HSE06": "Ga 27"}, "nuclei,_which_are_any_H_and_the_atoms_with_the_most_spin_or_contact_density": [{"nucleus": "¹H of atom 167", "neighbours_(and_how_many_O_each_metal_has)": "Ga at 1.71 Å (3 O), Zn at 1.76 Å (3 O); nearest O at 2.60 and 2.73 Å", "spin_in_s,_p_and_d": {"r²SCAN": "0.007 0.000 0.000", "LAK": "0.006 0.000 0.000", "HSE06": "0.006 0.000 0.000"}, "isotropic_coupling_MHz": {"r²SCAN": 26.6, "LAK": 25.9, "HSE06": 21.9}, "principal_values_MHz": {"r²SCAN": [24.3, 25.0, 30.4], "LAK": [23.6, 24.4, 29.7], "HSE06": [19.3, 20.0, 26.3]}}, {"nucleus": "⁶⁹Ga of atom 27", "neighbours": "O at 1.82, 1.86 and 1.91 Å; nearest metal Zn at 2.87 Å", "from_the_defect_Å": 2.62, "in_the_perfect_film": "O at 1.80, 1.83, 1.86 and 1.89 Å; nearest metal In at 3.05 Å", "moved_from_there_Å": 1.05, "spin_in_s,_p_and_d": {"r²SCAN": "0.059 0.086 0.013", "LAK": "0.060 0.087 0.012", "HSE06": "0.060 0.089 0.014"}, "isotropic_coupling_MHz": {"r²SCAN": 1123, "LAK": 1145, "HSE06": 1123}, "principal_values_MHz": {"r²SCAN": [1063, 1065, 1241], "LAK": [1080, 1082, 1273], "HSE06": [1062, 1064, 1245]}}, {"nucleus": "¹¹⁵In of atom 5", "neighbours": "O at 2.09, 2.12, 2.21, 2.26 and 2.27 Å; nearest metal Ga at 2.93 Å", "from_the_defect_Å": 2.42, "in_the_perfect_film": "O at 2.07, 2.12, 2.16, 2.24, 2.29 and 2.32 Å; nearest metal Ga at 2.97 Å", "moved_from_there_Å": 0.21, "spin_in_s,_p_and_d": {"r²SCAN": "0.053 0.064 0.015", "LAK": "0.055 0.071 0.014", "HSE06": "0.063 0.067 0.016"}, "isotropic_coupling_MHz": {"r²SCAN": 1579, "LAK": 1540, "HSE06": 1705}, "principal_values_MHz": {"r²SCAN": [1502, 1507, 1728], "LAK": [1459, 1463, 1698], "HSE06": [1622, 1626, 1866]}}, {"nucleus": "¹⁷O of atom 152", "neighbours_(and_how_many_O_each_metal_has)": "Ga at 1.78 Å (4 O), Zn at 1.93 Å (4 O), In at 2.21 Å (5 O)", "from_the_defect_Å": 4.03, "in_the_perfect_film": "Ga at 1.78 Å (4 O), Zn at 1.92 Å (4 O), In at 2.16 Å (6 O)", "moved_from_there_Å": 0.1, "spin_in_s,_p_and_d": {"r²SCAN": "0.003 0.055 0.000", "LAK": "0.003 0.054 0.000", "HSE06": "0.003 0.053 0.000"}, "isotropic_coupling_MHz": {"r²SCAN": -25.3, "LAK": -27.4, "HSE06": -25.3}, "principal_values_MHz": {"r²SCAN": [-14.2, -14.4, -47.3], "LAK": [-17.0, -17.4, -48.0], "HSE06": [-14.5, -14.5, -47.1]}}, {"nucleus": "¹⁷O of atom 140", "neighbours_(and_how_many_O_each_metal_has)": "Ga at 1.91 Å (4 O), Ga at 1.91 Å (3 O), Zn at 2.06 Å (4 O), In at 2.39 Å (6 O)", "from_the_defect_Å": 3.64, "in_the_perfect_film": "Ga at 1.80 Å (4 O), Ga at 1.85 Å (4 O), In at 2.24 Å (6 O)", "moved_from_there_Å": 0.27, "spin_in_s,_p_and_d": {"r²SCAN": "0.003 0.048 0.000", "LAK": "0.004 0.052 0.000", "HSE06": "0.004 0.046 0.000"}, "isotropic_coupling_MHz": {"r²SCAN": -30.4, "LAK": -32.9, "HSE06": -29.1}, "principal_values_MHz": {"r²SCAN": [-20.4, -20.5, -50.3], "LAK": [-22.8, -23.1, -52.8], "HSE06": [-19.4, -19.5, -48.5]}}, {"nucleus": "¹¹⁵In of atom 11", "neighbours": "O at 2.08, 2.12, 2.21, 2.24, 2.28 and 2.31 Å; nearest metal In at 3.17 Å", "from_the_defect_Å": 5.89, "in_the_perfect_film": "O at 2.07, 2.18, 2.19, 2.20, 2.26 and 2.30 Å; nearest metal Zn at 3.05 Å", "moved_from_there_Å": 0.17, "spin_in_s,_p_and_d": {"r²SCAN": "0.002 0.001 0.001", "LAK": "0.002 0.001 0.001", "HSE06": "0.002 0.001 0.001"}, "isotropic_coupling_MHz": {"r²SCAN": 55.6, "LAK": 43.8, "HSE06": 45.4}, "principal_values_MHz": {"r²SCAN": [53.9, 54.3, 58.5], "LAK": [42.0, 42.4, 47.0], "HSE06": [43.7, 44.0, 48.4]}}, {"nucleus": "¹¹⁵In of atom 1", "neighbours": "O at 2.09, 2.15, 2.18, 2.36, 2.36 and 2.41 Å; nearest metal Zn at 2.93 Å", "from_the_defect_Å": 5.06, "in_the_perfect_film": "O at 2.09, 2.15, 2.18, 2.24, 2.26 and 2.59 Å; nearest metal Zn at 2.99 Å", "moved_from_there_Å": 0.43, "spin_in_s,_p_and_d": {"r²SCAN": "0.002 0.001 0.000", "LAK": "0.001 0.001 0.000", "HSE06": "0.001 0.001 0.000"}, "isotropic_coupling_MHz": {"r²SCAN": 48.3, "LAK": 34.7, "HSE06": 34.1}, "principal_values_MHz": {"r²SCAN": [47.1, 47.2, 50.5], "LAK": [33.4, 33.6, 37.0], "HSE06": [32.8, 33.0, 36.3]}}], "ESR_pattern's_standard_deviation_mT": {"whole": {"r²SCAN": 168.8, "LAK": 165.1, "HSE06": 181.1}, "without_the_nucleus_that_adds_most": {"r²SCAN": 46.0, "LAK": 46.5, "HSE06": 45.6}}, "run_times": ["r²SCAN single point with spin, and hyperfine couplings, in VASP (168 atoms): 1,793 s on 16 vCPUs (Intel Xeon).", "LAK single point with spin, and hyperfine couplings, in VASP (168 atoms): 2,524 s on 16 vCPUs (AMD EPYC).", "HSE06 single point with spin, and hyperfine couplings, in VASP (168 atoms): 4,878 s on 32 vCPUs (AMD EPYC)."]}